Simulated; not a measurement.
{"formula": "Zr5Ni4Al", "space_group": "P4/m", "property": "Raman spectrum", "method": {"name": "harmonic modes at Γ, from force constants by perturbation theory in r²SCAN", "program": "The DFT code, with our own scripts for the modes and their symmetries", "known_error": "In our tests on 8 metals, half of 23 measured Raman lines were met within 2.1%, but three were 13 to 15% off."}, "notes": ["The lines' areas aren't calculated.", "The k-points can move a metal's low modes far: in our tests a denser mesh raised one by half in one metal, and made a large imaginary one real in another."], "caution": "Some of these results are doubtful; see the notes after them.", "structure": {"cell": {"a": 7.166, "c": 3.311}, "sites": [["Zr", "1a", 0, 0, 0], ["Zr", "4k", 0.1878, 0.3525, 0.5], ["Ni", "4j", 0.1224, 0.632, 0], ["Al", "1c", 0.5, 0.5, 0]], "relaxed_in": "r²SCAN", "starting_structure": "a calculated one from the Materials Project"}, "values": {"lines_allowed_by_symmetry": 10, "strongest_line_cm-1": null, "strongest_line_percent_of_area": null, "strongest_line_efficiency_1e-9_per_cm_per_sr": null, "total_efficiency_1e-9_per_cm_per_sr": null, "lines": [{"frequency_cm-1": 114, "symmetry": "Bg", "kinetic_energy_and_motion": "Ni 56%, Zr 44%"}, {"frequency_cm-1": 118, "symmetry": "Ag", "kinetic_energy_and_motion": "Zr 82%, Ni 18%"}, {"frequency_cm-1": 123, "symmetry": "Eg", "kinetic_energy_and_motion": "Zr 72%, Ni 28%"}, {"frequency_cm-1": 159, "symmetry": "Ag", "kinetic_energy_and_motion": "Zr 81%, Ni 19%"}, {"frequency_cm-1": 161, "symmetry": "Bg", "kinetic_energy_and_motion": "Zr 58%, Ni 42%"}, {"frequency_cm-1": 172, "symmetry": "Ag", "kinetic_energy_and_motion": "Ni 84%, Zr 16%"}, {"frequency_cm-1": 178, "symmetry": "Eg", "kinetic_energy_and_motion": "Ni 72%, Zr 28%"}, {"frequency_cm-1": 207, "symmetry": "Bg", "kinetic_energy_and_motion": "Zr 87%"}, {"frequency_cm-1": 218, "symmetry": "Ag", "kinetic_energy_and_motion": "Ni 79%, Zr 21%"}, {"frequency_cm-1": 231, "symmetry": "Bg", "kinetic_energy_and_motion": "Ni 89%"}], "optical_modes_by_where_symmetry_allows_them": {"Raman": "4Ag + 4Bg + 2Eg", "infrared": "3Au + 5Eu", "neither Raman nor infrared": "2Bu"}}, "ground_state": {"method": "r²SCAN", "program": "dft", "energy_above_hull_meV_per_atom": 15, "magnetic_order": "none"}, "notes_on_the_results": {"notes": ["In r²SCAN the crystal has no gap, so any laser would be in resonance.", "A separate calculation of its harmonic spectrum, by frozen waves, found no imaginary mode at its own wavevectors.", "The remaining notes are on the crystal's structure and ground state.", "Learned potentials relaxed some other structures of this formula and put them higher, and DFT didn't calculate them, so one may still be lower."]}, "run_times": {"this_property": ["r²SCAN DFPT Γ-point phonons with their ground state (10 atoms, 500 k-points): 27 min on 16 vCPUs (Intel Xeon)."]}}